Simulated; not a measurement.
{"formula": "SrAlF6", "space_group": "Fm-3m", "property": "orbital make-up of the electronic states", "method": {"name": "r²SCAN, with Löwdin's projections of the states", "program": "our DFT code", "known_error": "In our tests on 61 crystals, our DFT code and VASP agreed within 0.05 eV on a centre and 1 point on a share nine times in ten, but another choice of orbitals often changes a share by 10 to 60% of itself, and typically moves a centre by 0.1 eV, or by 0.3 for an early metal's d and 0.7 for a metal's p."}, "notes": ["Our DFT code projects the states on free atoms' orbitals, made orthogonal by Löwdin's method, and our own script averages over energy, so counts and shares are approximate.", "A shell's centre is the mean energy of the middle 80% of its filled states, over all its element's atoms, and its marks are the means around their 10% and 90% points. Its count includes its share of the bonds, so a formally empty shell has one too.", "What a shell has below the lowest energy that is counted, as in the 2s bands of N, O and F, is left out, so its count can be short.", "Energies are from the Fermi level, and states are counted down to −12 eV. A shell may have gaps between its marks, so its centre is a mean and needn't be a level. Weight in a distant band can pull a mark far out, and the centre too.", "Densities of states are of both spins, and are converged to about 5%, except beside narrow peaks and in dips. Those at the Fermi level are averaged over about 0.1 eV, so beside a steep edge they take in its tail.", "Most metals' empty p shells aren't projected on, so their neighbours' counts and shares take in part of that weight.", "The empty d shell of Sr is projected on for the shares, and not for the counts.", "The d shell of Sr is wide enough to take in part of the neighbours' states, so its weight at the Fermi level can be too high.", "The remaining notes are on the crystal's structure and ground state.", "r²SCAN can give a metal moments that are too large, or that the real one lacks, and can choose the wrong order."], "caution": "The crystal's structure or ground state is in some doubt; see the notes after the results.", "values": {"filled_shells": {"Al 3p": {"electrons_per_atom": 0.4, "centre_eV": -2.72, "lower_mark_eV": -3.1, "upper_mark_eV": -1.1}, "F 2p": {"electrons_per_atom": 5.6, "centre_eV": -1.51, "lower_mark_eV": -3.1, "upper_mark_eV": -0.4}}, "states_at_the_fermi_level_per_eV_per_atom": 1.35, "mean_states_per_eV_per_atom_in_ranges_from_the_fermi_level": {"−1.5 to 0 eV": 1.43, "−0.3 to 0 eV": 0.81, "0 to 0.3 eV": 0.44, "0 to 1.5 eV": 0.088}, "shares_at_the_fermi_level_percent": {"F 2p": 99}, "states_at_the_fermi_level_per_eV_per_atom_of_its_element": {"Sr 4d": 0.031, "Al 3p": 0.004, "F 2p": 1.79}}, "structure": {"cell": {"a": 8.408}, "sites": [["Sr", "4a", 0, 0, 0], ["Al", "4b", 0.5, 0.5, 0.5], ["F", "24e", 0.2869, 0, 0]], "relaxed_in": "r²SCAN", "starting_structure": "a calculated one from the Alexandria database"}, "ground_state": {"method": "r²SCAN", "program": "our DFT code", "energy_above_hull_meV_per_atom": 168, "magnetic_order": "ferromagnetic", "kind_of_order_is_decided_in_this_method": false}, "notes_on_the_results": {"notes": ["Within 1.5 eV of the Fermi level the density of states, per eV and atom and averaged over about 0.1 eV, is highest (3.37) at −0.60 eV. It stays above half of that from −0.78 to −0.48 eV. Within 1.5 eV of the Fermi level it is lowest (0.000) at the upper end of that range.", "The remaining notes are on the crystal's structure and ground state.", "The magnetic order is undecided, since the lowest states are too close to rank with confidence.", "The crystal's carriers and moments are those of holes in its anions' p bands. A functional without exact exchange spreads such holes too far, and so can a hybrid on the same symmetric structure. A real crystal would probably trap them, on single anions or in bonds between two, and not be a magnetic metal."]}, "run_times": {"this_property": ["Our DFT code, r²SCAN single point with density of states, 2 runs (8 atoms, 8×8×8 k-mesh, 14×14×14 k-mesh for the density of states, spin-polarised): 13 to 14 s each on 16 vCPUs (AMD EPYC).", "Of these, the runs added for the analysis of the shells (methods run: r²SCAN) used 3.5 vCPU-minutes.", "Of these, the runs added for the analysis of the Fermi level (methods run: r²SCAN) used 3.7 vCPU-minutes.", "A calculation may also rest on runs that weren't added for it."]}}